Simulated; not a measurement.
{"formula": "Ba3Fe2MoO9", "space_group": "P-3m1", "property": "altermagnetism and spin splitting", "method": {"name": "r²SCAN+U (U = 2.5 eV on Fe and 2.7 eV on Mo)", "program": "dft", "known_error": "Its classing of a given order agreed with a second analysis for all 137 antiferromagnets in our tests, so it is as sure as the calculated order and structure."}, "notes": ["The remaining notes are on the crystal's structure and ground state.", "In our tests on oxides, the gap in r²SCAN with a U missed measured ones by 0.5 eV on average, and was about as often too wide as too narrow.", "r²SCAN+U can choose the wrong magnetic order, or give one to a crystal that really has none."], "structure": {"cell": {"a": 5.706, "c": 7.012}, "sites": [["Ba", "1a", 0, 0, 0], ["Ba", "2d", "1/3", "2/3", 0.3296], ["Fe", "2d", "1/3", "2/3", 0.8525], ["Mo", "1b", 0, 0, 0.5], ["O", "3e", 0.5, 0, 0], ["O", "6i", 0.1598, 0.8402, 0.658]], "relaxed_in": "r²SCAN+U (U = 2.5 eV on Fe and 2.7 eV on Mo)", "starting_structure": "a calculated one from the Alexandria database"}, "values": {"is_altermagnet": false, "largest_spin_moment_within_a_sphere_μB": 3.86}, "ground_state": {"method": "r²SCAN+U", "program": "dft", "energy_above_hull_meV_per_atom": 0, "magnetic_order": "antiferromagnetic"}, "notes_on_the_results": {"notes": ["In the calculated order, spins are opposed in all of the Fe–Fe pairs at 3.89 Å. The real crystal's pattern can be another.", "It isn't an altermagnet, since an inversion takes one spin's atoms to the other's, which makes the two spins' bands the same at every k-point. None of the orders that were searched is one."]}}